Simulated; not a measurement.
{"formula": "RbFe2Se3", "space_group": "Cmcm", "property": "lattice thermal conductivity", "of": {"temperature_K": 300}, "method": {"name": "the phonons' Boltzmann equation with three-phonon, four-phonon and isotope scattering but none by spins, and wave-like tunnelling between branches, on forces from r²SCAN+rVV10", "program": "The DFT code, phono3py 4.13 and FourPhonon 1.3, with our own scripts for the force constants", "known_error": "In our test of r²SCAN near 300 K on 44 crystals that are bonded in three dimensions, it lay typically 13% above single crystals' measured values and 50% above polycrystals', and one in ten was off by a factor of 2. None of those was a metal or a magnet, or held hydrogen."}, "notes": ["The crystal is taken as perfectly ordered, and any mixing of its elements on one kind of site, as in a solid solution, would usually lower the conductivity, and greatly if their masses differ widely.", "The conductivity is a mean over directions, for the perfect lattice as it is at 0 K, whether or not that survives to this temperature.", "The force constants were fitted to the forces in 58 randomly displaced supercells, with Born charges found by perturbation theory with PBEsol+U, on the crystal as relaxed in that, with a U of 3.5 eV on Fe.", "The strongest bonds set the cubic forces' share, which says little of a loosely held atom.", "The carriers' medians are weighted by the heat that each mode carries, and that of the free path needn't be the product of the other two. These medians follow whichever modes still carry the heat, so more scattering can raise them.", "The carriers' speed along a direction is only its part that way, and the figures that name no direction are of the mean.", "Branches are counted from the lowest at each wavevector.", "The phonons' mesh has 770 wavevectors, and a listed mode's share of the heat is that of all its equivalent wavevectors together. The modes nearest Γ also stand for the longer waves that the mesh misses, so their shares, and those of the lowest frequencies, depend on the mesh. The four-phonon rates are sampled at random, so the lifetime and share of a mode that is scattered mostly that way can be far off.", "Tunnelling between branches is in the conductivity, and is left out of the shares of the heat and of the medians.", "An element's sites are numbered in the order in which the structure lists them.", "The heat capacity and the diffusivity too are the vibrations' alone.", "Wavevectors q are in the reciprocal axes of the conventional cell.", "The remaining notes are on the crystal's structure and ground state.", "Without a U, the gap in r²SCAN+rVV10 of a compound with moments on an open d shell can be several times too narrow.", "r²SCAN+rVV10 can choose the wrong magnetic order, or give one to a crystal that really has none."], "structure": {"cell": {"a": 9.405, "b": 11.617, "c": 5.692}, "sites": [["Rb", "4c", 0, 0.1645, 0.25], ["Fe", "8e", 0.357, 0, 0], ["Se", "4c", 0, 0.6246, 0.25], ["Se", "8g", 0.2207, 0.8846, 0.25]], "relaxed_in": "r²SCAN+rVV10", "starting_structure": "a calculated one from the Materials Project"}, "values": {"conductivity_W_per_m_K": 1.1, "conductivity_by_axis_W_per_m_K": {"a": 0.61, "b": 0.44, "c": 2.4}, "isotopically_pure_conductivity_W_per_m_K": 1.2, "conductivity_in_100_nm_grains_W_per_m_K": 1.0, "conductivity_by_axis_within_one_100_nm_grain_W_per_m_K": {"a": 0.5, "b": 0.36, "c": 2.2}, "frequency_below_which_heat_is_carried_in_100_nm_grains_cm-1": {"50%": 49, "90%": 205}, "percent_of_heat_by_the_lowest_three_branches_in_100_nm_grains": 42, "lattice_thermal_diffusivity_mm2_per_s": 0.76, "isochoric_heat_capacity_MJ_per_m3_K": 1.51, "heat_carriers": {"median_free_path_nm": 6.6, "median_speed_km_per_s": 1.4, "median_lifetime_ps": 4.4, "percent_of_heat_capacity_that_carries_half_the_heat": 3.6}, "heat_carriers_along_the_best_direction": {"median_speed_km_per_s": 1.2, "median_lifetime_ps": 3.6, "percent_of_heat_capacity_that_carries_half_the_heat": 4.0}, "heat_carriers_along_the_worst_direction": {"median_speed_km_per_s": 1.1, "median_lifetime_ps": 8.6, "percent_of_heat_capacity_that_carries_half_the_heat": 0.34}, "frequency_below_which_heat_is_carried_cm-1": {"50%": 45, "90%": 189}, "percent_of_heat_by_frequency_cm-1": {"0 to 50": 56, "50 to 100": 21, "100 to 150": 9, "150 to 200": 5, "200 to 250": 4, "250 to 300": 5, "over 300": 1}, "percent_of_heat_by_branch": {"1": 16, "2": 16, "3": 16, "4": 8, "5": 2, "6": 1, "7 to 36": 41}, "modes_that_carry_the_most_heat": [{"branch": 3, "at": "q = (0, 0, 1/11)", "equivalent_wavevectors": 2, "frequency_cm-1": 20, "speed_km_per_s": 3.7, "lifetime_ps": 28, "percent_of_heat": 2.3}, {"branch": 3, "at": "q = (1/7, 0, 0)", "equivalent_wavevectors": 2, "frequency_cm-1": 14, "speed_km_per_s": 2.6, "lifetime_ps": 49, "percent_of_heat": 1.9}, {"branch": 3, "at": "q = (0, 1/5, 1/11)", "equivalent_wavevectors": 4, "frequency_cm-1": 22, "speed_km_per_s": 3.3, "lifetime_ps": 17, "percent_of_heat": 1.9}, {"branch": 2, "at": "q = (1/7, 0, 1/11)", "equivalent_wavevectors": 4, "frequency_cm-1": 13, "speed_km_per_s": 1.7, "lifetime_ps": 51, "percent_of_heat": 1.6}, {"branch": 3, "at": "q = (1/7, 1/5, 1/11)", "equivalent_wavevectors": 8, "frequency_cm-1": 27, "speed_km_per_s": 3.0, "lifetime_ps": 8.2, "percent_of_heat": 1.4}, {"branch": 3, "at": "q = (1/7, 0, 1/11)", "equivalent_wavevectors": 4, "frequency_cm-1": 25, "speed_km_per_s": 3.4, "lifetime_ps": 10, "percent_of_heat": 1.2}, {"branch": 3, "at": "q = (0, 1/5, 0)", "equivalent_wavevectors": 2, "frequency_cm-1": 14, "speed_km_per_s": 2.4, "lifetime_ps": 31, "percent_of_heat": 1.2}, {"branch": 1, "at": "q = (1/7, 1/5, 0)", "equivalent_wavevectors": 4, "frequency_cm-1": 10, "speed_km_per_s": 1.3, "lifetime_ps": 58, "percent_of_heat": 1.0}], "heat_capacity_weighted_anharmonic_linewidth_percent_of_frequency": 2.2, "cubic_forces_at_classical_thermal_displacements_percent_of_harmonic": 21, "four_phonon_percent_of_heat_carrying_phonons_scattering": 22, "tunnelling_percent_of_conductivity": 8}, "ground_state": {"method": "r²SCAN+rVV10", "program": "dft", "energy_above_hull_meV_per_atom": 0, "magnetic_order": "antiferromagnetic"}, "notes_on_the_results": {"notes": ["The forces are those of the antiferromagnetic state that was calculated, at 0 K. Its spins then have less symmetry than the crystal, so the fit averages the force constants over their domains, and misses the harmonic forces by 0.4%. Heat that the spins carry is left out, and so is their scattering of phonons. That scattering would lower the lattice's part, above all where the spins are disordered. In our test at 300 K, MnF₂, MnO and MnTe, and NiO and Fe₂O₃ with a U, came out at 0.7 to 1.4 times their measured conductivities, but Cr₂O₃ at 3.4 times.", "The conductivity would be 37% higher without four-phonon scattering, and 2% lower in the relaxation-time approximation.", "Our own correction for the longest sound waves, which phono3py's mesh samples poorly, gives 7% of the conductivity.", "The grains' walls are taken to scatter every phonon. The conductivity in grains includes 0.09 W/(m K) of tunnelling, which was calculated again with the walls' scattering added to the modes' widths. The values by axis within one grain include tunnelling.", "Tunnelling isn't calculated again for the mean values without four-phonon scattering and with one isotope of each element, but is held at 0.09 W/(m K).", "By the fitted force constants, the lowest optical mode at Γ is 29 cm⁻¹, with 78% of its kinetic energy on Se (67% on Se2 and 11% on Se1) and 13% on Fe; and the lowest mode of the waves that double the cell, at q = (1/2, 1/2, 0), is 22 cm⁻¹, with 57% of its kinetic energy on Se (37% on Se2 and 20% on Se1), 28% on Fe and 15% on Rb. Under 40 cm⁻¹ the fit can be off by tens of cm⁻¹, and can hide a weak instability. A mode can be low because its atoms are heavy, so these shares needn't show which atom is held most loosely.", "A separate calculation of its harmonic spectrum, by frozen waves, found no imaginary mode at its own wavevectors."]}, "run_times": {"this_property": ["Drawing of randomly displaced supercells: 2 s on 4 vCPUs (AMD EPYC).", "r²SCAN+rVV10 single point, 62 runs (spin-polarised): from 33 s (72 atoms, 3 k-points) to 2.6 min (120 atoms, 6 k-points) on 16 vCPUs (AMD EPYC), summing to 76 min.", "PBEsol+U single point (24 atoms, 18 k-points, spin-polarised): 30 s on 4 vCPUs (AMD EPYC).", "PBEsol+U single point (24 atoms, 64 k-points, spin-polarised): 21 s on 16 vCPUs (AMD EPYC).", "PBEsol+U relaxation, 2 runs (24 atoms, spin-polarised): 19 s (18 k-points, 5 steps) and 20 s (36 k-points, 2 steps) on 16 vCPUs (AMD EPYC).", "PBEsol+U single point with band energies, 3 runs (24 atoms, 64 k-points, spin-polarised): from 30 s (bands at 16 k-points) to 1.8 min (bands at 93 k-points) on 16 vCPUs (AMD EPYC), summing to 2.8 min.", "PBEsol+U DFPT permittivity and Born charges with their ground state (24 atoms, 50 k-points, further k-points of its own for the field's response, spin-polarised): 2.9 min on 16 vCPUs (AMD EPYC).", "phono3py and FourPhonon, phonon Boltzmann transport with three-phonon scattering and randomly sampled four-phonon processes, after a fit of force constants to given forces (12 atoms, 770 three-phonon q-points): 3.5 min on 16 vCPUs (AMD EPYC).", "Together these used 23 vCPU-hours."]}}